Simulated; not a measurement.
{"formula": "Sc(HCO2)3", "space_group": "R-3c", "property": "dielectric response", "method": {"name": "r²SCAN perturbation theory for the field, and r²SCAN+rVV10 finite displacements for the vibrations, at 0 K", "program": "dft", "known_error": "In our tests against measurements, in r²SCAN, electronic permittivities under 5, in transition metals' compounds, were typically 10% off (4 crystals), and static ones under 20 were 4% off (85, mostly measured at room temperature), but no tested crystal was molecular or hydrogen-bonded."}, "notes": ["Harmonic stretches of bonds to H lie several per cent above the real ones.", "Any group that turns in the real crystal, and would add to the static permittivity, is held here in one orientation.", "The indices and the reflectance, at normal incidence, hold well below the gap and above the vibrations, and the polarisability is by Clausius and Mossotti's relation. A single permittivity is a mean over directions, and the single index and the reflectance follow from the mean electronic permittivity. The principal indices are listed lowest first, and the birefringence is their spread.", "Tensors have x along a and y in the plane of a and b, and a Born tensor is that of the atom at its site's listed position, with a row for each direction of the field.", "The listed frequencies are harmonic, at Γ and transverse, with each degenerate set given once. Stability away from Γ wasn't calculated.", "The remaining notes are on the crystal's structure and ground state.", "The gap in r²SCAN+rVV10 is typically 20 to 30% too narrow, by our tests."], "values": {"static_permittivity": 5.69, "electronic_permittivity": 2.72, "ionic_permittivity": 2.97, "refractive_index": 1.65, "principal_refractive_indices": [1.554, 1.554, 1.828], "birefringence": 0.274, "reflectance_below_the_gap": 0.06, "electronic_polarisability_Å3_per_formula_unit": 12.2, "static_permittivity_tensor": [[4.37, 0, 0], [0, 4.37, 0], [0, 0, 8.35]], "electronic_permittivity_tensor": [[2.42, 0, 0], [0, 2.42, 0], [0, 0, 3.34]], "born_charges_e": [{"site": "Sc", "mean": 4.15, "tensor": [[3.63, 0.25, 0], [-0.25, 3.63, 0], [0, 0, 5.17]]}, {"site": "H", "mean": 0.02, "tensor": [[-0.12, 0, 0], [0, 0.15, 0.06], [0, 0.05, 0.04]]}, {"site": "C", "mean": 1.81, "tensor": [[1.38, 0, 0], [0, 0.47, -0.21], [0, -0.56, 3.59]]}, {"site": "O", "mean": -1.61, "tensor": [[-0.84, 0.45, -0.32], [0.31, -1.31, 0.42], [-0.9, 1.15, -2.68]]}], "infrared_active_frequencies_cm-1": [63, 96, 110, 159, 189, 217, 236, 269, 348, 363, 379, 740, 1055, 1059, 1396, 1406, 1416, 1554, 1571, 3060], "permittivity_that_each_adds": [0.03, 0.0, 0.02, 0.04, 0.0, 0.4, 0.0, 0.43, 0.94, 0.09, 0.63, 0.01, 0.0, 0.0, 0.07, 0.04, 0.02, 0.25, 0.0, 0.0], "other_optical_frequencies_cm-1": [77, 89, 100, 136, 169, 181, 186, 201, 239, 268, 293, 322, 344, 390, 401, 737, 752, 759, 1062, 1063, 1402, 1405, 1407, 1413, 1417, 1553, 1696, 3058, 3059, 3060], "highest_polar_longitudinal_frequency_cm-1": 3062}, "structure": {"cell": {"a": 10.343, "c": 9.05}, "sites": [["Sc", "6b", 0, 0, 0], ["H", "18e", 0.3283, 0, 0.25], ["C", "18e", 0.2223, 0, 0.25], ["O", "36f", 0.0183, 0.1759, 0.372]], "relaxed_in": "r²SCAN+rVV10", "starting_structure": "a measured one from the Crystallography Open Database"}, "ground_state": {"method": "r²SCAN+rVV10", "program": "dft", "energy_above_hull_meV_per_atom": 123, "magnetic_order": "none"}, "notes_on_the_results": {"notes": ["Of the 2.97 that the ions add to the mean permittivity, 0.94 comes from the vibration at 348 cm⁻¹ (kinetic energy 51% Sc and 37% O), 0.63 from that at 379 cm⁻¹ (58% Sc and 35% O) and 0.43 from that at 269 cm⁻¹ (38% O, 35% H and 27% C). The lowest vibration that adds 0.1 or more is at 217 cm⁻¹ (73% O and 22% Sc), and adds 0.40. The polar vibrations' mean frequency, weighted by what each adds and taken over inverse squares, is 324 cm⁻¹. That leaves out those under 217 cm⁻¹, which together add only 0.09.", "The lowest optical vibration's kinetic energy is 65% O and 28% Sc, and the highest one's 92% H.", "The structure's symmetry forbids piezoelectricity.", "The remaining notes are on the crystal's structure and ground state.", "Its volume ends 6% smaller than in the measured structure from which it began. The calculation leaves out thermal and zero-point expansion."]}, "run_times": {"this_property": ["r²SCAN+rVV10 finite-difference Γ-point phonons with their ground state (26 atoms, 54 k-points): 2.3 min on 16 vCPUs (Intel Xeon).", "r²SCAN DFPT permittivity and Born charges with their ground state (26 atoms, 54 k-points, further k-points of its own for the field's response): 13 s on 16 vCPUs (AMD EPYC).", "Together these used 41 vCPU-minutes."]}}